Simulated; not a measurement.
{"formula": "PdRh2Te6", "space_group": "C2/m", "property": "electric field gradients and quadrupole couplings", "method": {"name": "r²SCAN+rVV10", "program": "our DFT code", "known_error": "In our tests on 74 crystals, 83 quadrupole couplings of various elements lay typically 10% from the measured ones, and within 25% four times in five, though small ones can be far off."}, "notes": ["The gradients are for atoms at rest. Vzz is the tensor's principal value of largest size. A coupling is the size of eQVzz/h, for the isotope's tabulated quadrupole moment Q (Stone, IAEA, INDC(NDS)-0833, 2021). A site's number counts its element's sites in the structure's order.", "Spin–orbit coupling is left out, which can move the gradients at and beside Te. In our tests it moved some heavy elements' by next to nothing, and Bi's in Bi₂Se₃ by over half.", "The gradient at Pd is what is left of large parts that cancel. In our repeats of gradients over 0.3 × 10²¹ V/m² that passed our other checks, our DFT code's and VASP's sizes differed by over a quarter at 3 of 36 sites of Pd and 12 of 55 of Pt."], "caution": "Some of these results are doubtful; see the notes after them.", "values": {"sites": {"Pd": {"Vzz_1e21_V_per_m2": 4.14, "asymmetry": 0.38, "Vzz_axis": "towards a neighbouring Te", "isotope": "105Pd", "quadrupole_coupling_size_MHz": 66.0, "highest_NQR_line_MHz": 19.3}, "Rh": {"Vzz_1e21_V_per_m2": -2.33, "asymmetry": 0.55}, "Te1": {"Vzz_1e21_V_per_m2": 15.0, "asymmetry": 0.88}, "Te2": {"Vzz_1e21_V_per_m2": 24.4, "asymmetry": 0.03}, "Te3": {"Vzz_1e21_V_per_m2": 32.2, "asymmetry": 0.13}}}, "structure": {"cell": {"a": 20.103, "b": 4.029, "c": 5.422, "beta": 90.8}, "sites": [["Pd", "2a", 0, 0, 0], ["Rh", "4i", 0.3399, 0, 0.5152], ["Te", "4i", 0.1226, 0, 0.2052], ["Te", "4i", 0.2179, 0, 0.7355], ["Te", "4i", 0.4541, 0, 0.2931]], "relaxed_in": "r²SCAN+rVV10", "starting_structure": "a calculated one, made by putting other elements into a structure from the Materials Project or the Crystallography Open Database and relaxing it with the learned potential PET-OMat"}, "ground_state": {"method": "r²SCAN+rVV10", "program": "our DFT code", "energy_above_hull_meV_per_atom": 29, "magnetic_order": "none"}, "notes_on_the_results": {"notes": ["By Löwdin's projections, Pd's d orbitals hold 9.22 electrons, and dxy + dx²−y² − (dxz + dyz)/2 − dz² is +0.10, with z along the axis of Vzz. These counts move charge from anions to cations, so they compare only between sites with like neighbours, and to about 0.03 electron. A positive imbalance makes Vzz more positive, but uneven p orbitals, which aren't counted, often outweigh it.", "At Rh, Te1, Te2 and Te3, a coarser mesh of k-points may change the gradient by up to a quarter, or by 0.04 × 10²¹ V/m² where it is small.", "Where the asymmetry is near 1, Vzz's sign and axis say little."]}, "run_times": {"this_property": ["Our DFT code, r²SCAN+rVV10 single point with electric field gradients, 2 runs (9 atoms): 34 s (1,760 k-points) and 38 s (960 k-points) on 16 vCPUs.", "Our DFT code, r²SCAN+rVV10 single point (9 atoms, 400 k-points): 16 s on 16 vCPUs (AMD EPYC).", "Together these used 23 vCPU-minutes."]}}